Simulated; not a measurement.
{"formula": "Ca2Pt4CuGe3", "space_group": "P-4m2", "property": "optical response and colour of a metal", "method": {"name": "r²SCAN", "program": "dft", "known_error": "In our tests on 21 metals, its reflectance near 633 nm missed the measured one by 4 percentage points in the median, but by 19 to 28 in copper, TiN and AuAl₂, and in an earlier test by 38 in VN."}, "notes": ["The spectrum is that of independent particles, without local fields or spin–orbit coupling. The free electrons' damping isn't calculated, but taken as 0.1 eV. The transitions between bands are smeared by 0.1 eV, and their lifetimes, which would smooth peaks and dips, are left out.", "A reflectance is a flat surface's at normal incidence, and the colour is that of its mirror reflection in daylight. They and ε are means over polarisations. The film is free-standing and has that mean ε, and the sunlight is AM1.5G. The sphere is far smaller than the wavelength, and a value for a range is a mean over photon energy.", "The lowest plasmon is taken as the first energy at which ε₁ rises through zero with an ε₂ under 2, or under 5 if that zero is sharp. The strongest peak of energy loss can lie far higher. Over 8 eV ε₁ often grazes zero, so the plasmon can be many eV wide, and another zero could have counted. Its energy hasn't been tested against measurement."], "values": {"unscreened_plasma_energy_of_free_electrons_eV": 4.42, "least_unscreened_plasma_energy_over_polarisations_eV": 3.39, "polarisation_of_plasmon_and_onset": "across c", "lowest_plasmon_eV": 14.39, "interband_onset_eV": null, "reflectance_percent": {"450 nm": 44, "550 nm": 55, "633 nm": 60, "650 nm": 62}, "permittivity_at_633_nm": {"ε1": -7.5, "ε2": 14}, "interband_ε2": {"0.5 eV": 61, "0.75 eV": 41, "1 eV": 25, "1.25 eV": 25, "1.5 eV": 25, "2 eV": 13, "3 eV": 8.2, "5 eV": 6.5}, "plasmonic_quality_−ε1/ε2_at_633_nm": 0.55, "colour_CIELAB": {"L*": 79, "a*": 0, "b*": 10, "C*": 10}, "sunlight_absorbed_by_an_opaque_piece_percent": 39, "daylight_through_a_10_nm_film_percent": 35, "width_of_hyperbolic_range_eV": 0.0, "absorption_of_a_small_sphere_in_water_um2_per_um3": {"400 to 700 nm": 24, "700 to 1350 nm": 6.0}, "mean_interband_ε2_from_800_to_2500_nm": 33}, "structure": {"cell": {"a": 4.163, "c": 10.534}, "sites": [["Ca", "2g", 0, 0.5, 0.257], ["Pt", "1a", 0, 0, 0], ["Pt", "1b", 0.5, 0.5, 0], ["Pt", "2g", 0, 0.5, 0.6348], ["Cu", "1c", 0.5, 0.5, 0.5], ["Ge", "1d", 0, 0, 0.5], ["Ge", "2g", 0, 0.5, 0.8643]], "relaxed_in": "r²SCAN", "starting_structure": "a calculated one from the Alexandria database"}, "ground_state": {"method": "r²SCAN", "program": "dft", "energy_above_hull_meV_per_atom": 4, "magnetic_order": "none"}, "notes_on_the_results": {"notes": ["The free electrons' plasma energy is 4.42 eV (4.9 across c and 3.4 along c). The plasmon is given for light polarised across c, where the crystal conducts best. That polarisation's ε₁ first rises through zero at 2.67 eV, but with an ε₂ of 8.6 that is too damped to count as a plasmon. The lowest zero that is sharp, or has little loss, is the plasmon at 14.39 eV.", "For light polarised across c, the ε₂ of the transitions between bands is already over 1 at 0.3 eV, the lowest energy that is looked at, so no onset is given. A clear window, in which it stays under 1 just above the plasmon, is looked for only where the plasmon lies under 5 eV.", "At 633 nm, by axis, ε is −5.2 + 13i across c and −12 + 15i along c. Depending on the polarisation, it reflects 56% across c and 69% along c, a contrast of 12 points by the unrounded values.", "The absorption of a small sphere of it in water has no strong, clear peak between 0.5 and 5 eV, but rises to 59 μm² per μm³ by 5 eV. The sphere's plasmon needs ε₁ near −3.5 and a small ε₂.", "From 5.43 eV to 7.64 eV, ε₁ is negative for one polarisation and positive for another, and that is the widest of several such stretches. But to count as hyperbolic it has to be larger in size than ε₂ in both, and no such range is 0.05 eV wide. Within that stretch it comes nearest at 6.60 eV, where ε is 1.0 + 4.9i across c and −1.0 + 4.7i along c."]}, "run_times": {"this_property": ["r²SCAN single point with independent-particle optics (10 atoms, 324 k-points, 162-point k-mesh for the optics, 165 bands, k·p interpolation between the k-points): 2.5 min on 4 vCPUs (AMD EPYC)."]}}